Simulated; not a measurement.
{"formula": "MgSe", "space_group": "F-43m", "property": "Seebeck coefficient against doping and temperature", "of": {"carriers": "electrons"}, "method": {"name": "Boltzmann equation at a constant relaxation time, on r²SCAN's bands with spin–orbit coupling and without rVV10", "program": "The DFT code and BoltzTraP2 26.3.1"}, "notes": ["BoltzTraP2 interpolated the bands from 74 k-points that symmetry leaves distinct, and misses further points near the edges by about 1 meV.", "Each mass is that of one parabolic band with as many electrons and the same conductivity or Seebeck coefficient.", "While one sign of carrier conducts, the coefficient depends on how the relaxation time changes with energy, and not on its length. The second set of values has scattering in proportion to the density of states, which in doped crystals missed measurements by more, nearly always falling short, and sometimes had the wrong sign.", "Doping only moves the Fermi level in the static crystal's bands, which is crude at 10²¹ per cm³. Phonon drag and polarons are left out, and whether the crystal can be so doped or so heated isn't calculated.", "The remaining notes are on the crystal's structure and ground state.", "The gap in r²SCAN+rVV10 is typically 20 to 30% too narrow, by our tests."], "caution": "Some of these results are doubtful; see the notes after them.", "structure": {"cell": {"a": 5.928}, "sites": [["Mg", "4a", 0, 0, 0], ["Se", "4c", 0.25, 0.25, 0.25]], "relaxed_in": "r²SCAN+rVV10", "starting_structure": "a calculated one from the Open Quantum Materials Database"}, "values": {"net_doping_per_cm3": [1e+18, 1e+19, 1e+20, 1e+21], "seebeck_coefficient_microvolt_per_K": {"300 K": [-298, -124, -32, null], "600 K": [-388, -200, -69, null], "900 K": [-447, -255, -112, null]}, "seebeck_coefficient_with_scattering_by_density_of_states_microvolt_per_K": {"300 K": [-250, -88, -15, null], "600 K": [-337, -153, -26, null], "900 K": [-388, -197, -41, null]}, "conductivity_over_relaxation_time_1e18_per_ohm_m_s": {"300 K": [0.13, 1.2, 11, null], "600 K": [0.12, 1.2, 10, null], "900 K": [0.12, 1.1, 10, null]}, "fermi_level_above_the_conduction_band_bottom_eV": {"300 K": [-0.02, 0.07, 0.33, null], "600 K": [-0.1, 0.04, 0.32, null], "900 K": [-0.21, -0.01, 0.29, null]}, "conductivity_mass_in_electron_masses": {"300 K": [0.22, 0.23, 0.27, null], "600 K": [0.23, 0.24, 0.27, null], "900 K": [0.24, 0.25, 0.28, null]}, "seebeck_mass_in_electron_masses": {"300 K": [0.22, 0.22, 0.23, null], "600 K": [0.22, 0.22, 0.25, null], "900 K": [0.23, 0.24, 0.3, null]}, "highest_power_factor_over_relaxation_time_1e10_W_per_m_K2_s": {"300 K": 2.0, "600 K": 10, "900 K": 24}, "doping_at_that_power_factor_per_cm3": {"300 K": 2e+20, "600 K": 3e+20, "900 K": 3e+20}, "seebeck_coefficient_at_that_power_factor_microvolt_per_K": {"300 K": -31, "600 K": -67, "900 K": -98}, "with_a_coefficient_of_at_least_100_microvolt_per_K": {"highest_power_factor_over_relaxation_time_1e10_W_per_m_K2_s": {"300 K": 1.9, "600 K": 5.3, "900 K": 19}, "doping_at_that_power_factor_per_cm3": {"300 K": 9e+18, "600 K": 3e+19, "900 K": 2e+20}, "seebeck_coefficient_at_that_power_factor_microvolt_per_K": {"300 K": -129, "600 K": -130, "900 K": -100}}, "gap_of_these_bands_eV": 3.26}, "ground_state": {"method": "r²SCAN+rVV10", "program": "dft", "energy_above_hull_meV_per_atom": 24, "magnetic_order": "none"}, "notes_on_the_results": {"notes": ["The bands have a gap of 3.26 eV, against a gap of 3.38 eV without spin–orbit coupling.", "Within 0.3 eV of their bottom, the conduction bands have minima at Γ (one valley).", "A null Seebeck coefficient at one doping is where the Fermi level would lie over 0.5 eV beyond the gap, which wasn't calculated.", "The highest power factor is sought among the dopings of 10¹⁷ to 10²¹ per cm³ that give the coefficient the carriers' own sign, and leave the Fermi level within 0.5 eV of the gap. At 300, 600 and 900 K it is still rising at one of those limits. At 300, 600 and 900 K its coefficient is under 100 μV/K in size, so the carriers' own conduction of heat would leave a poor thermoelectric.", "The remaining notes are on the crystal's structure and ground state.", "The crystal lies 24 meV per atom above another structure of this formula, a measured one (COD 9008673) in space group Fm-3m."], "on_the_method": {"known_error": "In our only tests with gaps over 1 eV in r²SCAN, on three oxides and TiCoSb, whose gaps reach 2.2 eV, it fell short of all 14 measured coefficients, typically by a third."}}, "run_times": {"this_property": ["r²SCAN single point, 2 runs (2 atoms): 3 s (9×9×9 k-mesh) and 4 s (6×6×6 k-mesh) on 4 vCPUs (AMD EPYC).", "r²SCAN single point with band energies, 2 runs (2 atoms, 6×6×6 k-mesh): 3 s (bands at 45 k-points) and 5 s (bands at 2 k-points) on 4 vCPUs (AMD EPYC).", "r²SCAN+SOC single point with band energies, 3 runs (2 atoms, 6×6×6 k-mesh): from 4 s (bands at 35 k-points) to 7 s (bands at 57 k-points) on 4 vCPUs (AMD EPYC), summing to 17 s.", "BoltzTraP2, band interpolation and Boltzmann transport (2 atoms, 8 bands, 74 irreducible k-points): 7 s on 4 vCPUs (AMD EPYC).", "BoltzTraP2, band interpolation and search for valleys (2 atoms, 8 bands, 74 irreducible k-points): 5 s on 4 vCPUs (AMD EPYC).", "Together these used 2.9 vCPU-minutes."]}}